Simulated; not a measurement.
{"material": "amorphous SiO₂/largely crystalline HfO₂ with an oxide layer of 75% In and 25% Ta", "family": "dipole layers between amorphous silica and largely crystalline hafnia", "design": {"dopant": "Ta", "codopant": "In", "share": 75}, "added_cations_1e14_per_cm2": {"In": 5.44, "Ta": 1.81}, "method": "Learned potentials made this structure. NEP89 quenched the two films, and PET-MAD relaxed them, and then, with every mass set to 25 u, melted the middle of the stack at 5000 K, held it at 3200 K for 4.5 ps, cooled it to 1400 K in 9 ps and then to 100 K, and relaxed it. r²SCAN at 500 eV (PAW, Γ point, dipole correction) then relaxed it for up to 12 steps, towards 0.12 eV/Å. Atoms tagged 0 stayed where the potentials put them, and those tagged 2 moved as one body. The undoped stacks' and crystalline oxides' values were calculated beforehand in the DFT code, with the same PAW files. A threshold shift is the vacuum step of a blank, which is the same stack with a layer of HfO₂, less this stack's.", "check_against_measurements": "This method missed its check: for six elements, differences between mean shifts were 0.32 V off, where 0.25 was allowed and predicting no change gives 0.44. That supports a large change's direction, and not its size. The other quantities are unchecked. No measured shift was compared for In.", "limits": "There is no silicon channel, gate metal or fixed charge, and the layer was put at the interface by hand. The potentials have no explicit long-range electrostatics. PET-MAD's energies favour large dipoles more than r²SCAN's do, so it probably exaggerates differences between layers. The slab's free faces can set its gap. The melt's height is fixed by an assumed volume for each oxide, which the added thickness mostly repeats.", "note": "This is one small glass. Its step scatters from glass to glass by 0.6 to 1.2 V, depending on the layer, so only the mean of many is a prediction. A state's shares are as the DFT code divides it among the atoms, and another division would give other shares.", "zero_of_the_shifts": "The blank only adds HfO₂ to HfO₂, which should shift nothing, yet its vacuum step lies 0.26 ± 0.05 V from that of the stack with no layer, for an unknown cause. So the zero of these shifts is unsure by about that much, and those from the blank were mostly more negative than the measured ones. This layer's mean shift is negative from the blank and positive from the stack with no layer, so the calculation doesn't show which way it moves a threshold.", "threshold_shift_of_all_cells_V": {"mean": -0.159, "standard_error": 0.066, "cells": 127, "mean_from_the_stack_with_no_layer": 0.106}, "r2SCAN": {"vacuum_step_hafnia_less_silica_eV": -1.899, "slab_gap_eV": 3.212, "highest_filled_state_shares": {"O": 0.96, "Si": 0.02, "Hf": 0.0, "In": 0.02, "Ta": 0.0}, "lowest_empty_state_shares": {"O": 0.54, "Si": 0.02, "Hf": 0.05, "In": 0.33, "Ta": 0.06}, "threshold_shift_V": 1.151, "largest_force_left_eV_per_angstrom": 0.092, "dopants": {"In": {"effective_coordination_number": 4.5, "oxygen_bond_angstrom": 2.103, "share_of_its_oxygens_on_Si": 0.41, "share_of_its_oxygens_on_Hf": 0.5}, "Ta": {"effective_coordination_number": 5.56, "oxygen_bond_angstrom": 1.982, "share_of_its_oxygens_on_Si": 0.0, "share_of_its_oxygens_on_Hf": 0.82}}, "Si_O_Si_bridges": 43, "oxygens_on_one_Si": 10, "O_O_bonds": 0}, "structure_from_the_learned_potentials": {"cell_angstrom": [10.5, 10.5, 29.0], "elements": "O Si Si O Si Si O O O O O O O O Si Si O Si O O Si O Si O O O O O O O O O Si Si Si Si O Si O O O O O O O O O Si Si Si O O Si O Si Si Si O O Si O Si O O O O O O O O Si O O O O Hf O Hf Hf O O Hf O O Hf O O O O O O O O O Hf O O O O Hf Hf O Hf Hf Hf O O Hf O Hf O O Hf Hf Hf O Hf O Hf Hf O Hf O O O O O O O O O O O O Hf O O Hf O O Hf Hf O O In O Ta In In O Ta O In In O In O O O O O O O O O O", "tags": "0011110101001001111010101000011110000011100111111000010001011110000010012121122121112112222211121212122112222122222112121111111221211112222112121111111111111111111111", "positions_angstrom": [[3.792, 8.636, 7.603], [7.759, 6.128, 5.87], [9.785, 1.293, 9.461], [4.916, 10.107, 12.016], [10.492, 8.782, 8.951], [1.629, 7.763, 11.474], [2.529, 9.743, 5.674], [3.967, 4.964, 9.744], [0.84, 8.974, 7.477], [9.605, 7.408, 8.873], [9.82, 1.981, 8.005], [0.315, 0.647, 5.985], [0.845, 8.624, 10.336], [5.934, 2.507, 5.579], [5.158, 8.145, 8.344], [5.915, 0.877, 11.91], [5.833, 4.575, 14.504], [3.225, 0.962, 9.028], [5.191, 2.194, 12.632], [5.305, 6.587, 7.962], [1.732, 2.324, 11.172], [7.894, 6.068, 7.481], [2.852, 5.044, 10.959], [7.062, 10.428, 5.534], [6.521, 3.29, 9.417], [6.581, 5.103, 5.422], [7.075, 1.338, 7.732], [5.059, 8.904, 5.296], [7.426, 7.683, 5.461], [5.119, 8.347, 9.95], [3.081, 8.415, 11.782], [6.176, 0.971, 10.322], [7.892, 3.616, 10.262], [0.003, 4.905, 6.009], [1.467, 10.311, 6.758], [2.9, 5.617, 5.803], [6.392, 8.9, 7.601], [5.436, 4.038, 5.887], [1.667, 3.93, 10.993], [1.963, 6.363, 10.756], [8.685, 2.189, 10.264], [0.161, 3.307, 5.855], [8.515, 2.015, 5.683], [3.776, 4.972, 12.278], [0.891, 7.597, 12.903], [0.593, 1.494, 10.382], [3.06, 2.009, 10.258], [7.826, 0.537, 14.23], [6.076, 1.789, 8.926], [7.073, 1.446, 6.113], [10.377, 5.223, 7.608], [4.625, 1.343, 8.311], [3.629, 8.592, 5.967], [8.75, 4.852, 9.634], [6.535, 8.962, 5.962], [9.963, 1.967, 6.385], [4.356, 5.309, 8.226], [1.737, 1.954, 12.745], [9.2, 5.596, 5.288], [1.1, 7.233, 14.507], [3.274, 10.064, 9.812], [4.124, 9.246, 10.902], [9.626, 10.174, 9.196], [1.372, 5.433, 5.335], [4.016, 4.548, 5.216], [2.956, 5.472, 7.428], [5.168, 4.098, 7.502], [2.117, 0.875, 7.832], [9.265, 1.188, 14.265], [3.246, 7.139, 5.395], [9.157, 5.873, 8.46], [7.287, 0.618, 12.682], [4.231, 7.409, 23.784], [0.661, 3.658, 15.831], [0.733, 10.223, 23.739], [6.148, 0.074, 19.575], [2.816, 1.222, 17.886], [0.733, 3.603, 22.249], [4.233, 8.855, 22.262], [7.726, 9.111, 20.11], [5.985, 5.018, 21.768], [2.325, 5.127, 19.688], [4.005, 6.335, 19.838], [0.802, 1.127, 19.48], [4.232, 3.602, 22.252], [6.76, 1.374, 15.216], [7.584, 9.532, 14.8], [5.985, 10.268, 21.778], [0.732, 4.969, 23.724], [7.73, 10.223, 23.739], [7.735, 4.97, 23.724], [2.483, 5.017, 21.768], [7.802, 3.862, 20.016], [0.727, 3.898, 20.203], [2.566, 0.033, 19.642], [7.73, 2.165, 23.78], [1.125, 1.045, 16.077], [7.73, 7.41, 23.783], [2.205, 9.149, 18.075], [5.982, 6.265, 23.354], [7.807, 7.85, 18.297], [4.23, 2.163, 23.782], [0.733, 8.857, 22.265], [0.759, 2.292, 17.712], [7.83, 2.731, 18.292], [2.483, 2.488, 21.967], [9.483, 7.742, 21.973], [7.732, 8.856, 22.263], [9.481, 10.269, 21.783], [5.92, 5.516, 19.767], [5.982, 7.742, 21.972], [2.482, 10.269, 21.78], [9.482, 6.264, 23.354], [9.481, 1.022, 23.364], [2.482, 6.265, 23.354], [7.804, 6.384, 19.771], [9.547, 5.172, 19.684], [0.732, 2.165, 23.779], [9.488, 0.07, 19.592], [5.982, 1.018, 23.361], [9.772, 3.894, 18.105], [0.628, 7.85, 18.587], [10.211, 6.672, 15.135], [9.531, 9.09, 18.194], [0.74, 9.152, 20.162], [6.708, 9.595, 17.864], [9.599, 6.545, 17.987], [9.481, 2.49, 21.969], [4.236, 10.221, 23.736], [7.221, 6.596, 16.553], [4.233, 4.969, 23.725], [7.787, 1.198, 19.872], [9.358, 1.428, 17.908], [0.697, 6.434, 20.013], [2.542, 10.084, 16.202], [9.483, 5.017, 21.767], [5.98, 2.49, 21.968], [7.731, 3.604, 22.25], [2.483, 7.743, 21.972], [4.162, 3.834, 20.08], [4.268, 2.642, 18.406], [2.482, 1.02, 23.362], [2.257, 6.595, 17.999], [0.732, 7.409, 23.783], [4.971, 2.252, 14.738], [4.153, 9.03, 19.797], [3.975, 7.662, 18.249], [9.547, 5.134, 16.266], [5.942, 9.908, 15.951], [4.316, 1.106, 19.881], [6.106, 5.129, 16.303], [2.34, 3.824, 18.069], [2.691, 4.915, 16.202], [5.636, 4.317, 12.411], [1.588, 8.629, 15.274], [0.512, 2.096, 14.351], [4.468, 6.078, 16.832], [5.828, 7.283, 18.645], [4.251, 3.377, 16.297], [4.297, 8.824, 16.766], [7.482, 4.096, 11.742], [7.751, 3.959, 16.508], [5.904, 4.291, 18.168], [6.037, 1.682, 18.08], [2.253, 6.107, 14.672], [4.106, 0.405, 15.245]]}, "structure_after_r2SCAN": {"cell_angstrom": [10.5, 10.5, 29.0], "elements": "O Si Si O Si Si O O O O O O O O Si Si O Si O O Si O Si O O O O O O O O O Si Si Si Si O Si O O O O O O O O O Si Si Si O O Si O Si Si Si O O Si O Si O O O O O O O O Si O O O O Hf O Hf Hf O O Hf O O Hf O O O O O O O O O Hf O O O O Hf Hf O Hf Hf Hf O O Hf O Hf O O Hf Hf Hf O Hf O Hf Hf O Hf O O O O O O O O O O O O Hf O O Hf O O Hf Hf O O In O Ta In In O Ta O In In O In O O O O O O O O O O", "tags": "0011110101001001111010101000011110000011100111111000010001011110000010012121122121112112222211121212122112222122222112121111111221211112222112121111111111111111111111", "positions_angstrom": [[3.792, 8.636, 7.603], [7.759, 6.128, 5.87], [9.788, 1.265, 9.445], [4.993, 9.95, 12.003], [10.487, 8.771, 8.926], [1.618, 7.69, 11.381], [2.529, 9.743, 5.674], [4.004, 4.897, 9.732], [0.84, 8.974, 7.477], [9.604, 7.396, 8.885], [9.82, 1.981, 8.005], [0.315, 0.647, 5.985], [0.868, 8.613, 10.283], [5.934, 2.507, 5.579], [5.158, 8.145, 8.344], [6.035, 0.662, 11.758], [5.806, 4.208, 14.273], [3.233, 0.951, 9.011], [5.323, 2.007, 12.401], [5.305, 6.587, 7.962], [1.748, 2.32, 11.088], [7.894, 6.068, 7.481], [2.835, 4.982, 10.893], [7.062, 10.428, 5.534], [6.474, 3.196, 9.529], [6.581, 5.103, 5.422], [7.075, 1.338, 7.732], [5.059, 8.904, 5.296], [7.426, 7.683, 5.461], [5.064, 8.272, 9.95], [3.021, 8.396, 11.799], [6.251, 0.72, 10.172], [7.91, 3.58, 10.266], [0.003, 4.905, 6.009], [1.467, 10.311, 6.758], [2.9, 5.617, 5.803], [6.392, 8.9, 7.601], [5.436, 4.038, 5.887], [1.596, 3.923, 10.907], [2.055, 6.353, 10.604], [8.698, 2.155, 10.266], [0.161, 3.307, 5.855], [8.515, 2.015, 5.683], [3.729, 4.808, 12.222], [0.805, 7.364, 12.73], [0.604, 1.445, 10.361], [3.065, 2.061, 10.172], [7.911, 0.21, 14.02], [6.078, 1.722, 8.923], [7.073, 1.446, 6.113], [10.377, 5.223, 7.608], [4.625, 1.343, 8.311], [3.629, 8.592, 5.967], [8.728, 4.812, 9.593], [6.535, 8.962, 5.962], [9.963, 1.967, 6.385], [4.356, 5.309, 8.226], [1.89, 1.909, 12.639], [9.2, 5.596, 5.288], [1.079, 6.953, 14.308], [3.293, 10.087, 9.852], [4.097, 9.18, 10.909], [9.616, 10.154, 9.178], [1.372, 5.433, 5.335], [4.016, 4.548, 5.216], [2.956, 5.472, 7.428], [5.168, 4.098, 7.502], [2.117, 0.875, 7.832], [9.356, 0.84, 14.096], [3.246, 7.139, 5.395], [9.157, 5.873, 8.46], [7.426, 0.379, 12.468], [4.238, 6.906, 23.44], [0.712, 3.368, 15.555], [0.74, 9.72, 23.395], [6.144, -0.384, 19.255], [2.866, 0.736, 17.603], [0.74, 3.1, 21.905], [4.24, 8.352, 21.918], [7.738, 8.639, 19.781], [5.992, 4.515, 21.423], [2.318, 4.673, 19.358], [3.973, 5.898, 19.49], [0.822, 0.636, 19.164], [4.239, 3.1, 21.907], [6.82, 1.029, 14.993], [7.642, 9.189, 14.516], [5.992, 9.765, 21.433], [0.739, 4.466, 23.38], [7.738, 9.72, 23.394], [7.742, 4.467, 23.38], [2.49, 4.514, 21.424], [7.822, 3.365, 19.667], [0.73, 3.394, 19.847], [2.607, -0.451, 19.332], [7.737, 1.662, 23.436], [1.183, 0.73, 15.826], [7.737, 6.907, 23.438], [2.242, 8.677, 17.763], [5.989, 5.762, 23.01], [7.802, 7.4, 17.983], [4.238, 1.66, 23.438], [0.74, 8.354, 21.92], [0.763, 1.884, 17.499], [7.836, 2.253, 17.944], [2.49, 1.986, 21.623], [9.49, 7.239, 21.628], [7.74, 8.353, 21.919], [9.488, 9.766, 21.438], [5.883, 5.076, 19.448], [5.989, 7.239, 21.627], [2.489, 9.766, 21.436], [9.489, 5.761, 23.01], [9.488, 0.519, 23.019], [2.489, 5.762, 23.01], [7.784, 5.904, 19.448], [9.524, 4.701, 19.353], [0.74, 1.662, 23.434], [9.49, -0.407, 19.258], [5.989, 0.515, 23.017], [9.779, 3.438, 17.77], [0.627, 7.387, 18.232], [10.219, 6.406, 14.999], [9.536, 8.636, 17.854], [0.741, 8.658, 19.818], [6.736, 9.162, 17.547], [9.567, 6.084, 17.69], [9.489, 1.987, 21.624], [4.244, 9.718, 23.392], [7.227, 6.26, 16.196], [4.241, 4.466, 23.38], [7.79, 0.725, 19.53], [9.375, 0.974, 17.601], [0.694, 5.954, 19.656], [2.606, 9.756, 15.94], [9.49, 4.514, 21.422], [5.988, 1.987, 21.624], [7.738, 3.101, 21.905], [2.49, 7.24, 21.628], [4.19, 3.39, 19.753], [4.28, 2.202, 18.082], [2.489, 0.517, 23.018], [2.242, 6.131, 17.633], [0.74, 6.906, 23.439], [5.023, 1.911, 14.472], [4.182, 8.574, 19.48], [3.969, 7.214, 17.876], [9.563, 4.744, 15.948], [5.981, 9.53, 15.647], [4.335, 0.664, 19.586], [6.134, 4.776, 16.023], [2.362, 3.368, 17.771], [2.67, 4.513, 15.865], [5.592, 4.144, 12.164], [1.589, 8.344, 15.04], [0.566, 1.797, 14.14], [4.459, 5.687, 16.515], [5.824, 6.836, 18.33], [4.186, 2.955, 16.009], [4.335, 8.434, 16.453], [7.525, 4.084, 11.741], [7.769, 3.6, 16.214], [5.891, 3.872, 17.837], [6.035, 1.237, 17.747], [2.235, 5.83, 14.423], [4.164, 0.051, 14.967]]}, "run_times": ["melt and quench of 2 cells with the learned potential PET-MAD, 64 runs (166 atoms): 2,047 to 6,101 s each on 4 vCPUs (AMD EPYC, Intel Xeon).", "r²SCAN relaxation, 128 runs (166 atoms): 127 to 1,337 s each on 16 vCPUs (AMD EPYC, Intel Xeon).", "HSE06 single point, 4 runs (166 atoms): 655 to 1,292 s each on 16 vCPUs (AMD EPYC, Intel Xeon)."]}